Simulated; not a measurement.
{"formula": "CoCO3", "space_group": "R-3c", "property": "the bulk modulus, at the volume where the RPA's energy is least", "method": {"name": "the RPA on the bulk modulus, starting from the crystal as relaxed in r²SCAN+U (U = 2.3 eV on Co)", "program": "VASP 6.6.1; our DFT code", "by_quantity": ["bulk modulus: RPA; Reuss's bound; only a stand-in for this quantity"], "in_general": "Exact exchange plus correlation in the random-phase approximation (RPA), on r²SCAN's orbitals, at five volumes, without vibrations. The ground state's own method gives the curve's shape. Against measurements listed by Goldzak et al. (2022) and Levämäki et al. (2014), it missed on average by 2% for seven simple insulators, 4% for ten nonmagnetic transition metals and 7% for five soft metals. r²SCAN missed by 3, 8 and 6%. VASP gives the exchange and correlation energies, or our DFT code for a soft metal, and in a check the other repeats them. Our own scripts choose the cells, combine and extrapolate the runs, and fit the curve.", "caveats": ["The error is judged from the energies' scatter and their changes with the settings, and from the error of the volume, on which a modulus depends steeply. It leaves out the RPA's own error."]}, "notes": ["VASP calculated the energy by the RPA, with exact exchange, on r²SCAN's orbitals, at 7.67, 8.48, 9.37, 10.35 and 11.44 Å³ per atom. The cell's shape changes as it does under a slight pressure in r²SCAN+U. At each volume, r²SCAN+U relaxed the atoms.", "The error is judged from the energies' scatter and their changes with the settings, and from the error of the volume, on which a modulus depends steeply. It leaves out the RPA's own error. The calculations went as far as 64 k-points."], "structure": {"cell": {"a": 4.673, "c": 14.861}, "sites": [["Co", "6b", 0, 0, 0], ["C", "6a", 0, 0, 0.25], ["O", "18e", 0.275, 0, 0.25]], "relaxed_in": "r²SCAN+U (U = 2.3 eV on Co)", "starting_structure": "a measured one from the Crystallography Open Database"}, "values": {"bulk_modulus_by_the_RPA_in_GPa": "130 (Reuss's bound; only a stand-in for this quantity)"}, "notes_on_the_results": {"notes": ["Bulk modulus by the RPA: 130 ± 17 GPa, at zero pressure and without vibrations. That is at 9.37 Å³ per atom, where its energy is least.", "From the same cells r²SCAN+U gives 128 GPa, at its own 9.37 Å³ per atom. The two methods' own moduli differ by no more than the error, so this doesn't settle which is the larger.", "Both methods' values here are for a cell whose shape is free, which is Reuss's bound. This crystal yields unevenly, so in r²SCAN+U Hill's mean, which a ground state's stiffness gives, is about 4% higher. That difference comes from the definition, and not from the method.", "At those volumes the RPA's energy lies 182, 42, 0, 33 and 127 meV per atom above the lowest of them, and r²SCAN+U's figures are 179, 41, 0, 34 and 125.", "It was run with spin, in the magnetic order that it was relaxed in. r²SCAN's orbitals give it up to 2.6 μB on an atom at the smallest volume, and 2.7 at the largest.", "r²SCAN+U's curve is scaled and tilted to fit the RPA's energies, which scatter about it by 1.0 meV per atom. The symmetry is kept, so nothing here tests whether the crystal is stable."], "on_the_method": {"uncertainty_of_the_calculation": {"bulk modulus": "16 GPa"}}}, "run_times": {"this_calculation": ["Our DFT code, r²SCAN+U relaxation in a fixed cell, 7 runs (10 atoms, 448 k-points, spin-polarised): from 18 s to 79 s (both of those: 3 steps) on 16 vCPUs, summing to 3.8 min."]}}